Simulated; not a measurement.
{"formula": "Bi3Se3S", "space_group": "P2_1/m", "property": "electric field gradients and quadrupole couplings", "method": {"name": "r²SCAN+rVV10", "program": "dft", "known_error": "In our tests on 74 crystals, 83 quadrupole couplings of various elements lay typically 10% from the measured ones, and within 25% four times in five, though small ones can be far off."}, "notes": ["The gradients are for atoms at rest. Vzz is the tensor's principal value of largest size. A coupling is the size of eQVzz/h, for the isotope's tabulated quadrupole moment Q (Stone, IAEA, INDC(NDS)-0833, 2021, and for Bi arXiv:2503.19488). A site's number counts its element's sites in the structure's order. The gradients are calculated with harder PAW data than usual, which can change the gradients at elements other than Bi by about a tenth.", "Spin–orbit coupling is left out, which can move the gradients at and beside Bi. In our tests it moved some heavy elements' by next to nothing, and Bi's in Bi₂Se₃ by over half."], "caution": "Some of these results are doubtful; see the notes after them.", "structure": {"cell": {"a": 7.883, "b": 4.38, "c": 11.568, "beta": 84.09}, "sites": [["Bi", "2e", 0.0606, 0.25, 0.1376], ["Bi", "2e", 0.2425, 0.25, 0.5963], ["Bi", "2e", 0.569, 0.25, 0.1375], ["Se", "2e", 0.0186, 0.25, 0.3715], ["Se", "2e", 0.5171, 0.25, 0.3773], ["Se", "2e", 0.6953, 0.25, 0.877], ["S", "2e", 0.204, 0.25, 0.8439]], "relaxed_in": "r²SCAN+rVV10", "starting_structure": "a calculated one from the Alexandria database"}, "values": {"sites": {"Bi1": {"Vzz_1e21_V_per_m2": -18.3, "asymmetry": 0.94, "Vzz_axis": "at 45° to its shortest bond (to Se)", "isotope": "209Bi", "quadrupole_coupling_size_MHz": 187, "highest_NQR_line_MHz": 28.8}, "Bi2": {"Vzz_1e21_V_per_m2": 14.4, "asymmetry": 0.09, "Vzz_axis": "at 12° to its shortest bond (to S)", "isotope": "209Bi", "quadrupole_coupling_size_MHz": 147, "highest_NQR_line_MHz": 24.5}, "Bi3": {"Vzz_1e21_V_per_m2": -22.6, "asymmetry": 0.36, "Vzz_axis": "at 60° to its shortest bond (to Se)", "isotope": "209Bi", "quadrupole_coupling_size_MHz": 230, "highest_NQR_line_MHz": 38.0}, "Se1": {"Vzz_1e21_V_per_m2": 18.0, "asymmetry": 0.09}, "Se2": {"Vzz_1e21_V_per_m2": 6.41, "asymmetry": 0.72}, "Se3": {"Vzz_1e21_V_per_m2": -20.1, "asymmetry": 0.39}, "S": {"Vzz_1e21_V_per_m2": 3.87, "asymmetry": 0.42, "isotope": "33S", "quadrupole_coupling_size_MHz": 6.49, "highest_NQR_line_MHz": 3.34}}}, "ground_state": {"method": "r²SCAN+rVV10", "program": "dft", "energy_above_hull_meV_per_atom": 101, "magnetic_order": "none"}, "notes_on_the_results": {"notes": ["At Bi1, a coarser mesh of k-points changes the gradient by 16%.", "At Bi3, a coarser mesh of k-points changes the gradient by 10%.", "By Löwdin's projections, Bi1's p orbital along the axis of Vzz holds 0.87 electrons, and the two across it 0.82 each on average; Bi2's p orbital along the axis of Vzz holds 0.72 electrons, and the two across it 0.76 each on average; Bi3's p orbital along the axis of Vzz holds 0.87 electrons, and the two across it 0.78 each on average. These counts move charge from anions to cations, so they compare only between sites with like neighbours, and to about 0.03 electron. In our tests an imbalance of under 0.2 electron followed the gradient poorly.", "At Se1, Se2, Se3 and S, a coarser mesh of k-points may change the gradient by up to a quarter, or by 0.04 × 10²¹ V/m² where it is small.", "Where the asymmetry is near 1, Vzz's sign and axis say little.", "The remaining notes are on the crystal's structure and ground state.", "The crystal's relaxation moved far from the starting structure.", "Started from a learned potential's guess instead, DFT relaxes the crystal into another form, with space group P2_1/m and 28.84 Å³ per atom, which is 4 meV per atom lower."]}, "run_times": {"this_property": ["r²SCAN+rVV10 single point with electric field gradients, 2 runs (14 atoms, 800 eV cutoff): 53 s (240 k-points) and 1.9 min (480 k-points) on 16 vCPUs (AMD EPYC).", "r²SCAN+rVV10 single point (14 atoms, 240 k-points): 32 s on 16 vCPUs (AMD EPYC).", "Together these used 53 vCPU-minutes."]}}